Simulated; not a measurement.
{"formula": "Rb3ZrS3", "space_group": "C2/m", "property": "effective masses", "method": {"name": "r²SCAN+rVV10 without spin–orbit coupling or phonons, as the bare bands' conductivity masses, averaged over each edge's carriers at 300 K", "program": "The DFT code and BoltzTraP2 26.3.1", "known_error": "In our tests against HSE06 with spin–orbit coupling, r²SCAN's mean masses were 8% off for the electrons of 12 semiconductors and 13% off for the holes of nine, which were mostly too light."}, "notes": ["A carrier's mass is the harmonic mean over directions.", "The distance to the next band is the least at one k-point, among the states within 0.1 eV of the edge.", "Coordinates of k are in the reciprocal axes of the conventional cell."], "caution": "The crystal's structure or ground state is in some doubt; see the notes after the results.", "structure": {"cell": {"a": 8.938, "b": 13.39, "c": 7.955, "beta": 102.62}, "sites": [["Rb", "4g", 0, 0.1725, 0], ["Rb", "4h", 0, 0.266, 0.5], ["Rb", "4i", 0.3859, 0, 0.1462], ["Zr", "4i", 0.166, 0, 0.6386], ["S", "4i", 0.0997, 0, 0.314], ["S", "8j", 0.2056, 0.3522, 0.2249]], "relaxed_in": "r²SCAN+rVV10", "starting_structure": "a calculated one from the Open Quantum Materials Database"}, "values": {"electron_mass_mₑ": 0.74, "electron_masses_by_direction_mₑ": {"at 9° from [10−1]": 0.6, "along b": 0.71, "at 2° from [101]": 1.1}, "electron_density_of_states_mass_mₑ": 0.75, "effective_density_of_conduction_states_at_300_K_per_cm3": 1.6e+19, "conduction_bottom_at": "Γ", "distance_to_the_next_conduction_band_eV": 0.42, "hole_mass_mₑ": 1.9, "hole_masses_by_direction_mₑ": {"at 2° from the normal to the bc plane": 0.95, "at 2° from c": 2.0, "along b": 41}, "hole_density_of_states_mass_mₑ": 3.9, "effective_density_of_valence_states_at_300_K_per_cm3": 1.9e+20, "valence_top_at": "zone-boundary point k = (0.5, 0.5, 0)", "distance_to_the_next_valence_band_eV": 2.91}, "ground_state": {"method": "r²SCAN+rVV10", "program": "dft", "energy_above_hull_meV_per_atom": 45, "magnetic_order": "none"}, "notes_on_the_results": {"notes": ["The remaining notes are on the crystal's structure and ground state.", "At its size, the gap in r²SCAN+rVV10 is typically 20 to 40% too narrow, by our tests, and can be under half the real one."]}, "run_times": {"this_property": ["r²SCAN+rVV10 single point with band energies, 6 runs (14 atoms, 60 k-points): from 9 s (bands at 1 k-point) to 45 s (bands at 265 k-points) on 16 vCPUs (Intel Xeon), summing to 2.8 min.", "BoltzTraP2, band interpolation and Boltzmann transport (14 atoms, 4 bands, 544 irreducible k-points): 3 s on 4 vCPUs (AMD EPYC).", "Together these used 45 vCPU-minutes."]}}